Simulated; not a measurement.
{"formula": "Fe2AlO4", "space_group": "I-4m2", "property": "magnetocrystalline anisotropy and orbital moments", "method": {"name": "r²SCAN with spin–orbit coupling, by second variation with a local stand-in for r²SCAN's exchange–correlation kernel in the spins' response", "program": "dft", "known_error": "On insulators with first-row d³ or high-spin d⁵ ions in our tests, it missed the measured anisotropy by up to 0.35 meV per magnetic atom."}, "notes": ["These values belong to the calculated collinear order, which may well not be the real one, and another order would have others.", "Orbital moments are means over a site's atoms, within atomic spheres, in second variation, and positive where parallel to the atom's spin.", "None of the insulators with first-row d³ or high-spin d⁵ ions that we set against measurement had a measured anisotropy over 0.3 meV per magnetic atom. Where the calculated one was larger, PBE and r²SCAN have differed by as much as a factor of two or three.", "The finest k-mesh has 512 points, with 159 empty bands and a smearing of 0.05 eV.", "An element's sites are numbered as they come in the structure.", "The remaining notes are on the crystal's structure and ground state.", "In our tests on oxides, the gap in r²SCAN with a U missed measured ones by 0.5 eV on average, and was about as often too wide as too narrow.", "r²SCAN+U can choose the wrong magnetic order, or give one to a crystal that really has none.", "With a U, an order of the d orbitals can distort a crystal far more than it really does."], "caution": "Some of these results are doubtful; see the notes after them.", "structure": {"cell": {"a": 5.88, "c": 8.252}, "sites": [["Fe", "8i", 0.2445, 0, 0.3742], ["Al", "2a", 0, 0, 0], ["Al", "2c", 0, 0.5, 0.25], ["O", "8i", 0.2482, 0, 0.1271], ["O", "8i", 0.2542, 0, 0.6231]], "relaxed_in": "r²SCAN+U (U = 2.5 eV on Fe)", "starting_structure": "a calculated one from the Materials Project"}, "values": {"anisotropy_constant_MJ_per_m3": 0.99, "anisotropy_energy_meV_per_magnetic_atom": 0.22, "easy_axis": "c", "direction_is_clear_of_the_known_error": false, "orbital_moments_μB": {"spins along c": {"Fe": 0.031}, "spins along a": {"Fe": 0.026}}}, "ground_state": {"method": "r²SCAN+U", "program": "dft", "energy_above_hull_meV_per_atom": 63, "magnetic_order": "antiferromagnetic", "kind_of_order_is_decided_in_this_method": false}, "notes_on_the_results": {"notes": ["In the calculated order, spins are parallel out to 2.88 Å, and opposed in all of the Fe–Fe pairs at 2.91 Å and in none at 2.95 Å. The real crystal's pattern can be another.", "Spin–orbit coupling is added to the collinear state by second variation. In r²SCAN the spin moments within atomic spheres are Fe ±3.71, O1 ±0.20, O2 ±0.06 μB. This calculation leaves out the U, so its moments and gap differ from the ground state's. Without spin–orbit coupling, and on a rough k-mesh, the gap is about 0.1 eV.", "The easy axis comes out as c. Spins at right angles to it, along a, cost 0.221 meV per magnetic atom more, so K = 0.99 MJ/m³. In our tests on insulators semilocal functionals have missed by as much as this K, so which direction is easiest is in some doubt.", "In meV per magnetic atom, the energy along a less that along c is made of +0.338 from spin–orbit coupling in second variation and −0.117 from the dipolar fields of every atom's moment, an anion's too (without a sample's shape). Half the change in each element's spin–orbit energy is Fe +0.364, Al +0.001, O −0.028. That splits what two elements cause together equally between them, and would add up to the first part if second order were exact.", "The anisotropy is for 0 K, and includes the dipolar energy. We haven't tested the orbital moments against measurements. The anisotropy belongs to the distorted crystal, and can be quite different in space group Fd-3m, with which the relaxation began.", "The remaining notes are on the crystal's structure and ground state.", "The crystal's structure is within 0.1 Å of space group Fd-3m.", "The crystal's relaxation began in space group Fd-3m with 14 atoms in the primitive cell, and didn't keep that symmetry.", "Another structure of this formula, one from the Materials Project in space group Imma, which starts out like the crystal and relaxes to a lower minimum, lies 6 meV per atom below the crystal.", "Against the structure on which the magnetic orders were first compared, the lowest one's relaxation shifts atoms by up to 0.04 Å."]}, "run_times": {"this_property": ["r²SCAN single point with force-theorem magnetic anisotropy, 2 runs (28 atoms, 64 k-points, spin-polarised): 54 s and 3.3 min (512-point k-mesh for the non-self-consistent bands) on 16 vCPUs.", "pymatgen, Ewald sums of magnetic dipoles: 1 s on 4 vCPUs (AMD EPYC).", "Together these used 68 vCPU-minutes."]}}